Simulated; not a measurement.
{"formula": "SrScAsO", "space_group": "Pmc2_1", "property": "elastic stiffness", "method": {"name": "r²SCAN, from the stresses under strains of about 1% with the atoms relaxed, at 0 K", "program": "dft", "known_error": "In our tests of r²SCAN on semiconductors and insulators without moments, the bulk modulus was typically 6% from the measured one (167 crystals), and the shear modulus 4%, mostly too high (57)."}, "notes": ["The constants are the independent ones, in Voigt's notation, with x along a and y in the plane of a and b.", "The remaining notes are on the crystal's structure and ground state.", "The gap in r²SCAN is typically 20 to 30% too narrow, by our tests."], "values": {"bulk_modulus_GPa": null, "shear_modulus_GPa": null, "young_modulus_GPa": null, "poisson_ratio": null, "elastically_stable": false, "elastic_constants_GPa": {"C11": 62.2, "C12": 45.5, "C13": 35.2, "C22": 57.0, "C23": 29.7, "C33": 134, "C44": 22.9, "C55": 21.4, "C66": -3.7}, "density_g_per_cm3": 3.74}, "structure": {"cell": {"a": 4.547, "b": 6.989, "c": 6.239}, "sites": [["Sr", "2a", 0, 0.2118, 0], ["Sc", "2b", 0.5, 0.3942, 0.3922], ["As", "2a", 0, 0.238, 0.5073], ["O", "2b", 0.5, 0.3673, 0.0684]], "relaxed_in": "r²SCAN", "starting_structure": "a calculated one from the Open Quantum Materials Database"}, "ground_state": {"method": "r²SCAN", "program": "dft", "energy_above_hull_meV_per_atom": 126, "magnetic_order": "none"}, "notes_on_the_results": {"notes": ["The crystal is mechanically unstable, and has no moduli: the strain ε₆ lowers its energy."]}, "run_times": {"this_property": ["r²SCAN relaxation in a fixed cell for the elastic constants, 6 runs (8 atoms, 90 k-points): from 7 s (4 steps) to 23 s (5 steps) on 16 vCPUs, summing to 79 s.", "r²SCAN relaxation in a fixed cell for the elastic constants (8 atoms, 90 k-points, 2 steps): 27 s on 4 vCPUs (Intel Xeon).", "Together these used 23 vCPU-minutes."]}}